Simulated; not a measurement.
{"formula": "BaLa3Se4", "space_group": "Cmmm", "property": "plasma frequency and Fermi velocity", "method": {"name": "r²SCAN+rVV10", "program": "The DFT code and BoltzTraP2 26.3.1", "known_error": "In our tests on 28 metals, its plasma frequencies missed the measured ones by 13% in the median and were mostly too high, most of all in the magnets Fe and FeSn, at 1.7 and 2.6 times the measured."}, "notes": ["BoltzTraP2 interpolated the bands from 2533 irreducible k-points. The sums over the Fermi surface are at 300 K, without spin–orbit coupling. The plasma frequency is Drude's, unscreened. All electrons are taken to have one mean free path λ, which isn't calculated. Correlations that make electrons heavier are left out."], "structure": {"cell": {"a": 8.79, "b": 12.385, "c": 4.361}, "sites": [["Ba", "2a", 0, 0, 0], ["La", "2b", 0.5, 0, 0], ["La", "4f", 0.25, 0.25, 0.5], ["Se", "4h", 0.263, 0, 0.5], ["Se", "4i", 0, 0.2558, 0]], "relaxed_in": "r²SCAN+rVV10", "starting_structure": "a guess, made by putting other elements into a known structure and scaling its cell"}, "values": {"plasma_frequency_eV": 4.09, "rms_fermi_velocity_1e5_m_per_s": 6.19, "resistivity_times_mean_free_path_1e-16_ohm_m2": 19.2, "lowest_plasma_frequency_eV": 3.97, "highest_plasma_frequency_eV": 4.17, "resistivity_times_mean_free_path_along_best_axis_1e-16_ohm_m2": 18.3, "resistivity_times_mean_free_path_along_worst_axis_1e-16_ohm_m2": 20.4}, "ground_state": {"method": "r²SCAN+rVV10", "program": "dft", "energy_above_hull_meV_per_atom": 38, "magnetic_order": "none"}, "notes_on_the_results": {"notes": ["The plasma frequency is 4.17 eV along a, 4.12 along c and 3.97 along b, with a root mean square of 4.09. On their own k-mesh, these sums have 0.50 states per eV and atom at the Fermi level.", "The resistivity times λ is 18.3 × 10⁻¹⁶ Ω m² along a, 18.9 along c and 20.4 along b, with a harmonic mean of 19.2.", "The remaining notes are on the crystal's structure and ground state.", "Another structure of this formula, one from Alexandria in space group P6_3/mmc, lies 13 meV per atom below the crystal."]}, "run_times": {"this_property": ["r²SCAN+rVV10 single point with band energies, 10 runs (8 atoms, 224 k-points): from 7 s (bands at 152 k-points) to 52 s (bands at 1,267 k-points) on 16 vCPUs, summing to 3.5 min.", "BoltzTraP2, band interpolation and Boltzmann transport, 5 runs (8 atoms, 4 bands): from 3 s (65 irreducible k-points) to 36 s (2,533 irreducible k-points) on 4 vCPUs (AMD EPYC), summing to 55 s.", "Together these used 59 vCPU-minutes."]}}